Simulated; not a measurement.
{"material": "amorphous B₅₄H₄₆ at 1.792 g/cm³", "family": "covalent amorphous films", "design": {"base": "B", "second": "H", "second_percent": 46, "third": null, "third_percent": 0, "fourth": null, "fourth_percent": 0, "packing": 99}, "nominal_atomic_percent": {"B": 54.0, "H": 46.0}, "method": "One cell of this glass, which learned potentials quenched from the melt and DFT then relaxed. One cell's values scatter about the glass's. Springs hindered gas molecules from forming while it was hot, and where there is Si they also hinder any O from bonding to C or H. The density is an input. So fast a quench leaves far more dangling bonds than a real film has, and the composition may really crystallise or unmix. VASP then calculated the cells in r²SCAN+rVV10 at one k-point, without spin. A cell counts as relaxed if no force is over 0.15 eV/Å. A learned potential proposes how the ions follow a strain or a field, and directions in which it slides are pinned. That can leave one cell's modulus a fifth too high. The moduli are Voigt's averages, an upper bound. Neighbours are counted within 0.4 Å of the sum of their covalent radii but not across four-membered rings, and their means are over the atoms other than hydrogen. The mean bond length averages each kind of bond's median, and leaves out bonds to hydrogen. The formation energy is from the elements' crystals and molecules, whose runs had their own cutoff and k-meshes, with no correction. The electrons' responses are plain r²SCAN's. The spectrum is of independent electrons on a finer mesh, with the empty bands raised by HSE06's shift. The index is at 633 nm, from ε∞ in a finite field, with that spectrum's dispersion. A defect's absorption can pull a cell's index below √ε∞.", "check_against_measurements": {"summary": "Against measurements on deposited films, at their measured densities, this method's mean error, and its root-mean-square error in a change, were: Young's modulus 15% high and 31% (9 cases, and 4 with no value); index 31% high and 76% (10 cases, and 7 with no value); dielectric constant κ 4% low and 23% (13 cases, and 1 with no value). Over amorphous materials of all sorts, they were 1% high and 2% for 50 bond lengths, and 1% high and 13% for 53 coordination numbers. The index did no better than predicting no change. No formation energy or thermal conductivity was compared.", "properties": {"Young's modulus": {"bar": "missed, with an error in a change of 31%, against a bar of 22% and 143% for predicting no change", "least_change_taken_as_resolved": "37%"}, "dielectric constant κ": {"bar": "missed, with an error in a change of 23%, against a bar of 15% and 40% for predicting no change", "least_change_taken_as_resolved": "27%"}, "mean bond length": {"bar": "missed, with an error in a change of 2.7% among films, against a bar of 2% and 22% for predicting no change", "least_change_taken_as_resolved": "4%"}, "mean coordination number": {"bar": "missed, with an error in a change of 13% (15% among films), against a bar of 10% and 69% for predicting no change", "least_change_taken_as_resolved": "17%"}}, "failed": {"refractive index": "an error in a change of 76%, against a bar of 3.5% and 18% for predicting no change"}}, "atoms_in_the_cell": {"B": 80, "H": 68}, "density_g_per_cm3": 1.792, "youngs_modulus_gpa": 163.541, "mean_coordination": 6.225, "mean_bond_length_angstrom": 1.754, "formation_energy_ev_per_atom": 0.073, "pressure_gpa": 17.665, "bulk_modulus_gpa": 120.377, "shear_modulus_gpa": 64.206, "hse06_gap_between_levels_at_gamma_ev": 1.51, "failures": ["It gave no response to a field. The electrons didn't reach self-consistency."], "structure_from_the_learned_potential": {"cubic_cell_side_angstrom": 9.528, "positions_angstrom": {"B": [[3.658, 3.637, 4.252], [1.558, 6.497, 7.583], [4.681, 9.341, 3.724], [4.087, 8.426, 7.74], [3.223, 9.363, 2.741], [0.536, 6.09, 3.673], [1.08, 1.525, 3.614], [8.851, 2.89, 9.301], [0.945, 2.788, 8.824], [4.985, 2.212, 2.039], [8.899, 4.605, 3.47], [1.195, 1.421, 6.382], [4.85, 6.648, 7.846], [4.218, 5.931, 6.369], [0.478, 0.983, 8.923], [9.21, 2.323, 6.428], [5.503, 1.489, 8.906], [9.29, 3.519, 7.764], [5.293, 3.13, 8.759], [3.24, 1.318, 1.668], [3.396, 0.379, 4.856], [7.683, 7.678, 4.555], [0.479, 7.064, 2.215], [3.001, 8.484, 9.099], [0.187, 5.384, 2.132], [3.231, 8.446, 6.208], [3.943, 5.939, 9.206], [6.367, 4.144, 9.485], [7.713, 2.482, 7.428], [1.185, 2.938, 7.118], [1.07, 0.15, 7.487], [7.915, 1.983, 0.931], [6.132, 2.502, 0.756], [7.873, 4.303, 8.664], [8.946, 7.945, 3.391], [7.155, 4.751, 3.229], [1.959, 0.094, 3.947], [7.766, 3.715, 0.792], [9.256, 5.411, 5.047], [6.809, 0.932, 7.967], [2.76, 3.899, 2.866], [3.004, 7.051, 0.493], [7.839, 2.687, 5.561], [2.047, 2.926, 4.131], [7.266, 7.665, 2.786], [3.25, 5.382, 7.72], [9.013, 6.375, 1.009], [3.378, 7.011, 5.301], [9.284, 7.078, 4.907], [6.479, 3.866, 7.781], [2.097, 8.366, 7.573], [5.039, 2.634, 4.073], [7.739, 4.831, 4.765], [6.856, 0.874, 0.172], [8.24, 1.316, 8.817], [3.588, 2.154, 5.158], [4.422, 7.586, 9.248], [2.516, 5.848, 6.216], [6.547, 6.094, 2.436], [3.425, 3.018, 1.602], [1.667, 7.477, 9.043], [1.896, 2.43, 2.322], [7.99, 5.101, 1.757], [1.813, 1.598, 7.969], [7.422, 6.828, 1.227], [4.677, 7.56, 6.334], [1.792, 0.651, 2.368], [2.019, 1.403, 4.991], [2.246, 5.868, 9.069], [9.365, 0.464, 6.314], [1.89, 7.4, 6.139], [7.884, 6.32, 5.587], [5.705, 1.156, 3.302], [6.667, 6.165, 4.212], [9.0, 9.431, 7.981], [4.971, 1.04, 4.82], [4.682, 0.468, 2.148], [5.96, 2.315, 7.443], [8.643, 7.908, 1.687], [4.421, 3.696, 2.767]], "H": [[4.924, 5.094, 5.994], [3.324, 3.501, 0.554], [3.049, 6.892, 1.65], [9.242, 9.074, 3.533], [3.124, 8.256, 2.368], [9.322, 4.654, 7.439], [9.113, 2.862, 5.249], [3.109, 1.242, 0.511], [9.435, 1.59, 3.663], [6.637, 3.723, 3.119], [5.066, 8.264, 3.922], [3.658, 2.506, 6.281], [5.656, 0.724, 5.708], [4.498, 0.946, 9.051], [0.665, 7.899, 9.435], [1.092, 0.036, 1.686], [0.68, 7.684, 5.639], [0.425, 6.158, 7.498], [5.552, 6.249, 4.541], [1.334, 3.661, 4.702], [6.813, 7.081, 0.262], [4.165, 3.388, 8.712], [7.205, 8.624, 5.062], [1.648, 3.403, 9.508], [3.46, 6.906, 4.134], [3.379, 0.144, 6.141], [5.681, 8.003, 5.944], [0.401, 4.826, 5.775], [5.967, 5.145, 0.367], [8.77, 8.936, 1.155], [0.903, 4.623, 1.631], [5.428, 6.102, 2.083], [1.648, 5.002, 0.029], [5.34, 8.007, 0.298], [1.007, 2.773, 1.629], [2.865, 9.525, 0.037], [8.454, 1.538, 1.883], [1.51, 7.566, 2.083], [7.337, 3.869, 5.562], [3.816, 4.537, 4.945], [7.385, 1.93, 4.809], [4.695, 9.424, 7.688], [9.127, 0.011, 5.265], [0.667, 0.506, 0.436], [8.565, 8.373, 8.286], [9.252, 3.487, 3.394], [1.453, 8.631, 4.233], [6.763, 9.378, 0.714], [8.294, 0.122, 6.868], [7.558, 6.445, 6.714], [2.054, 4.969, 5.643], [5.105, 9.288, 1.331], [6.876, 1.043, 3.232], [5.832, 3.215, 4.707], [3.294, 4.206, 7.688], [4.957, 4.671, 2.455], [2.964, 1.568, 8.196], [6.676, 9.496, 7.298], [6.011, 6.424, 7.935], [9.283, 6.167, 9.431], [1.687, 6.015, 3.898], [8.039, 5.461, 8.529], [6.266, 4.644, 6.942], [1.85, 3.723, 6.603], [5.344, 2.318, 6.481], [2.412, 4.981, 2.648], [4.382, 5.148, 0.39], [6.55, 8.58, 2.704]]}}, "structure_relaxed_by_dft": {"cubic_cell_side_angstrom": 9.528, "positions_angstrom": {"B": [[3.621, 3.67, 4.044], [1.472, 6.591, 7.667], [4.587, 9.326, 3.759], [4.102, 8.464, 7.821], [3.195, 9.206, 2.698], [0.596, 5.814, 3.804], [1.153, 1.496, 3.546], [8.879, 2.753, 9.215], [1.012, 2.871, 8.78], [5.23, 2.205, 2.046], [8.806, 4.59, 3.657], [1.171, 1.493, 6.324], [4.828, 6.624, 7.904], [4.137, 5.913, 6.428], [0.554, 1.061, 8.96], [9.177, 2.371, 6.381], [5.627, 1.457, 8.979], [9.307, 3.508, 7.76], [5.433, 3.094, 8.647], [3.075, 0.826, 1.426], [3.418, 0.441, 4.964], [7.605, 7.728, 4.516], [0.422, 6.998, 2.505], [3.029, 8.53, 9.223], [0.093, 5.266, 2.278], [3.214, 8.47, 6.304], [3.872, 5.935, 9.246], [6.472, 4.225, 9.361], [7.893, 2.464, 7.589], [1.188, 3.034, 7.079], [1.078, 0.23, 7.47], [7.993, 2.022, 1.013], [6.278, 2.522, 0.762], [7.984, 4.393, 8.522], [8.805, 8.134, 3.398], [7.081, 4.81, 3.253], [2.035, 0.034, 3.982], [7.799, 3.723, 0.756], [9.185, 5.475, 5.184], [6.924, 0.709, 8.122], [2.732, 3.621, 2.605], [2.982, 7.061, 0.61], [8.251, 3.155, 4.696], [2.065, 2.919, 4.068], [7.194, 7.701, 2.754], [3.125, 5.388, 7.788], [9.009, 6.285, 1.127], [3.318, 7.035, 5.369], [9.283, 7.099, 4.765], [6.613, 3.786, 7.653], [2.065, 8.432, 7.658], [5.048, 2.644, 4.041], [7.631, 4.884, 4.821], [6.916, 0.853, 0.337], [8.316, 1.221, 8.978], [3.612, 2.256, 5.138], [4.425, 7.579, 9.337], [2.438, 5.886, 6.285], [6.489, 6.101, 2.401], [3.52, 2.519, 1.542], [1.647, 7.592, 9.166], [1.872, 2.132, 2.072], [7.916, 5.089, 1.747], [1.84, 1.657, 7.947], [7.427, 6.835, 1.23], [4.642, 7.542, 6.404], [1.712, 0.43, 2.371], [2.041, 1.428, 4.95], [2.17, 5.963, 9.138], [9.302, 0.553, 6.312], [1.841, 7.44, 6.203], [7.795, 6.413, 5.582], [5.69, 1.112, 3.281], [6.584, 6.235, 4.203], [8.947, 9.446, 7.965], [4.97, 1.043, 4.803], [4.616, 0.44, 2.135], [6.218, 2.16, 7.436], [8.673, 7.859, 1.737], [4.428, 3.553, 2.583]], "H": [[4.761, 5.015, 6.006], [3.325, 3.483, 0.66], [2.976, 6.742, 1.733], [9.051, 9.278, 3.516], [3.212, 8.091, 2.405], [9.087, 4.766, 7.788], [9.35, 3.095, 5.362], [3.591, 2.771, 0.245], [9.508, 1.583, 3.634], [6.54, 3.794, 3.146], [5.008, 8.265, 3.994], [3.737, 2.684, 6.239], [5.692, 0.659, 5.64], [4.579, 0.993, 9.132], [0.642, 7.985, 0.064], [0.886, 9.322, 1.864], [0.639, 7.695, 5.609], [0.306, 6.343, 7.592], [5.475, 6.292, 4.552], [1.324, 3.672, 4.58], [6.906, 7.139, 0.22], [4.315, 3.391, 8.478], [7.174, 8.676, 5.078], [1.62, 3.575, 9.47], [3.358, 6.972, 4.192], [3.413, 0.187, 6.221], [5.645, 7.983, 5.993], [0.258, 4.99, 6.048], [6.016, 5.23, 0.169], [8.876, 8.821, 1.094], [0.77, 4.461, 1.784], [5.36, 6.079, 2.055], [1.542, 5.149, 0.149], [5.37, 7.935, 0.394], [1.012, 2.546, 1.402], [2.945, 0.25, 0.206], [8.556, 1.641, 1.977], [1.491, 7.431, 2.4], [7.295, 3.829, 5.44], [3.691, 4.722, 4.528], [7.638, 2.208, 4.375], [4.694, 9.474, 7.75], [9.156, 0.024, 5.276], [0.777, 0.542, 0.445], [8.672, 8.338, 8.269], [9.051, 3.332, 3.589], [1.48, 8.609, 4.316], [6.869, 9.41, 0.978], [8.259, 0.043, 6.805], [7.466, 6.589, 6.704], [1.997, 5.02, 5.666], [5.158, 9.279, 1.369], [6.853, 0.894, 3.205], [5.809, 3.235, 4.7], [3.082, 4.214, 7.8], [4.882, 4.498, 2.08], [3.005, 1.598, 8.148], [6.666, 9.27, 7.481], [5.981, 6.365, 7.99], [9.379, 6.099, 0.036], [1.722, 5.56, 3.981], [7.878, 5.601, 8.486], [6.294, 4.506, 6.787], [1.892, 3.735, 6.502], [5.691, 2.062, 6.425], [2.367, 4.644, 2.178], [4.292, 5.054, 0.369], [6.428, 8.556, 2.615]]}}, "run_times": ["melt and quenches on learned NEPs in LAMMPS, and an anneal on PET-MAD-S 1.6, 6 runs (148 atoms): 7,184 to 10,083 s each on 4 vCPUs (AMD EPYC).", "r²SCAN+rVV10 relaxation in VASP, 3 runs (148 atoms): 406 to 1,175 s each on 16 vCPUs (AMD EPYC, Intel Xeon).", "a step, with no result, 2 runs: 46 to 1,347 s each on 16 vCPUs (AMD EPYC, Intel Xeon).", "r²SCAN+rVV10 elastic constants in VASP, 3 runs (148 atoms): 783 to 844 s each on 16 vCPUs (AMD EPYC, Intel Xeon).", "HSE06 levels in VASP, 2 runs (148 atoms): 53 to 196 s each on 16 vCPUs (AMD EPYC).", "r²SCAN optical spectrum in VASP, 2 runs (148 atoms): 204 to 227 s each on 16 vCPUs (AMD EPYC)."]}